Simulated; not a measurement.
{"formula": "Fr3Lu(PO4)2", "space_group": "P-3m1", "property": "point defect", "of": {"defect": "Mg on Lu's site"}, "method": {"name": "HSE06 supercell at one k-point, with the atoms held where r²SCAN left them after a search in PBEsol, and corrected for its size", "program": "VASP 6.6.1, with our DFT code for the band gap and the permittivities, and pydefect 0.10.1 for the correction", "known_error": "Only two deep acceptors' levels were checked, which were 0.06 and 0.13 eV deeper than measured; it binds localised holes less deeply than our study in r²SCAN, by up to 2 eV in the widest gaps."}, "notes": ["Charges from +1 to −1 were calculated, in a supercell of 56 atoms whose images lie 10.5 Å apart. There, at one mean-value k-point, away from Γ, VASP relaxed nine defect structures with PBEsol, and then, with r²SCAN, the best at each charge that the defect held. A relaxation stops, often at its first step in the second functional, once it is predicted to gain under 4 meV more in the first or 8 meV in the second, and that gain is counted. One that runs out of steps may have up to 50 meV left. The size correction (after Kumagai and Oba) uses a static permittivity of 9.5 to 11.4 by axis.", "Only the nearest neighbours are listed, so longer bonds may be left out.", "The remaining notes are on the crystal's structure and ground state.", "Nearly all the compounds of Fr from which the hull is built are copies of like elements' compounds, so a missing competing phase is likelier than usual.", "The gap in r²SCAN is typically 20 to 30% too narrow, by our tests."], "caution": "Some of these results are doubtful; see the notes after them.", "structure": {"cell": {"a": 5.768, "c": 8.76}, "sites": [["Fr", "1a", 0, 0, 0], ["Fr", "2d", "1/3", "2/3", 0.2264], ["Lu", "1b", 0, 0, 0.5], ["P", "2d", "1/3", "2/3", 0.6967], ["O", "2d", "1/3", "2/3", 0.8714], ["O", "6i", 0.1865, 0.8135, 0.6382]], "relaxed_in": "r²SCAN", "starting_structure": "a guess, made by putting other elements into a known structure and scaling its cell"}, "values": {"host_band_gap_eV": 6.08, "stable_charges": [0, -1], "further_charges_may_be_stable": true, "transition_levels": [{"charges": "0/-1", "above_valence_band_eV": 0.87, "below_conduction_band_eV": 5.21}]}, "ground_state": {"method": "r²SCAN", "program": "our DFT code", "energy_above_hull_meV_per_atom": 0, "magnetic_order": "none"}, "notes_on_the_results": {"notes": ["VASP then ran HSE06 on two of the defect's structures and on the perfect cell, with the atoms held. Those are the states that were stable in r²SCAN or might become so, and the hybrid hasn't tested any other charge. The valence-band top is the perfect cell's highest level, moved by r²SCAN's step from its k-point to the true top, and the gap of 6.1 eV is HSE06's by our DFT code. These values leave out spin–orbit coupling, which hardly changes the ground state's gap.", "As the Fermi level rises through the gap, the defect's charge goes from 0 to −1. (0/−1) lies 0.87 eV above the valence-band top and 5.21 eV below the conduction-band bottom. No positive state was found to be stable in the gap (but no starting structure put a second hole into the first one's distortion).", "Counting from the valence-band top, the study from r²SCAN's energies, in the same gap, has (0/−1) at 1.67 eV. That study's energy at a charge of 0 isn't plain r²SCAN's, whose self-interaction tends to spread a carrier. The trapped hole's energy is taken from its orbital, as calculated in the same structure without that carrier.", "At a charge of −1, it has 6 O at 2.19 to 2.22 Å, where Lu had 6 O at 2.22 Å. At a charge of 0, with one unpaired electron and 87% of the atoms' spin on two O, it has 6 O at 2.06 to 2.50 Å, where Lu had 6 O at 2.22 Å.", "With self-interaction taken out, the study in r²SCAN traps a hole 1.67 eV from the valence-band top, at a charge of 0. Methods can differ by half an eV or more on such a carrier, even on one structure.", "HSE06 often makes so wide a gap too narrow, by a few tenths of an eV or, in the widest, by over 2 eV, so levels may lie further from one edge or both than is given, and one just inside the true gap may be missed."]}, "run_times": {"this_property": ["Our DFT code, r²SCAN single point (14 atoms, 48 k-points): 12 s on 4 vCPUs (Intel Xeon).", "Our DFT code, HSE06 single point with band energies (14 atoms, 36 k-points, bands at 2 k-points): 2.6 min on 16 vCPUs (Intel Xeon).", "Our DFT code, r²SCAN single point with band energies (14 atoms, 100 k-points, bands at 4 k-points): 16 s on 4 vCPUs (Intel Xeon).", "Our DFT code, r²SCAN DFPT Γ-point phonons, permittivity and Born charges with their ground state (14 atoms, 48 k-points, 4×4×4 k-mesh for the field's response in a reduced basis): 3.2 min on 16 vCPUs (AMD EPYC).", "pydefect, finite-size charge corrections, 14 runs: 2 to 3 s each on 4 vCPUs, summing to 31 s.", "Its runs, timed or not, include those on the perfect crystal, and the semilocal search for the defect's structures."]}}